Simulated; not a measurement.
{"formula": "BaZr(BO3)2", "space_group": "R-3", "property": "point defect", "of": {"defect": "Al on Zr's site"}, "method": {"name": "HSE06 supercell at one k-point, with the atoms held where r²SCAN left them after a search in PBEsol, and corrected for its size", "program": "VASP 6.6.1, with our DFT code for the band gap and the permittivities, and pydefect 0.10.1 for the correction", "known_error": "Only two deep acceptors' levels were checked, which were 0.06 and 0.13 eV deeper than measured; it binds localised holes less deeply than our study in r²SCAN, by up to 2 eV in the widest gaps."}, "notes": ["Charges from +1 to −1 were calculated, in a supercell of 60 atoms whose images lie 9.7 Å apart. There, at one mean-value k-point, away from Γ, VASP relaxed nine defect structures with PBEsol, and then, with r²SCAN, the best at each charge that the defect held. A relaxation stops, often at its first step in the second functional, once it is predicted to gain under 4 meV more in the first or 8 meV in the second, and that gain is counted. One that runs out of steps may have up to 50 meV left. The size correction (after Kumagai and Oba) uses a static permittivity of 13.1 to 14.2 by axis.", "Only the nearest neighbours are listed, so longer bonds may be left out.", "The remaining notes are on the crystal's structure and ground state.", "The gap in r²SCAN is typically 20 to 30% too narrow, by our tests."], "caution": "Some of these results are doubtful; see the notes after them.", "structure": {"cell": {"a": 5.182, "c": 16.957}, "sites": [["Ba", "3a", 0, 0, 0], ["Zr", "3b", 0, 0, 0.5], ["B", "6c", 0, 0, 0.2384], ["O", "18f", 0.0345, 0.4619, 0.9066]], "relaxed_in": "r²SCAN", "starting_structure": "a calculated one from the Alexandria database"}, "values": {"host_band_gap_eV": 6.05, "stable_charges": [0, -1], "further_charges_may_be_stable": true, "transition_levels": [{"charges": "0/-1", "above_valence_band_eV": 0.89, "below_conduction_band_eV": 5.16}]}, "ground_state": {"method": "r²SCAN", "program": "our DFT code", "energy_above_hull_meV_per_atom": 0, "magnetic_order": "none"}, "notes_on_the_results": {"notes": ["VASP then ran HSE06 on three of the defect's structures and on the perfect cell, with the atoms held. Those are the states that were stable in r²SCAN or might become so, and the hybrid hasn't tested any other charge. The valence-band top is the perfect cell's highest level, moved by r²SCAN's step from its k-point to the true top, and the gap of 6.1 eV is HSE06's by our DFT code.", "As the Fermi level rises through the gap, the defect's charge goes from 0 to −1. (0/−1) lies 0.89 eV above the valence-band top and 5.16 eV below the conduction-band bottom. No positive state was found to be stable in the gap (but no starting structure put a second hole into the first one's distortion).", "Counting from the valence-band top, the study from r²SCAN's energies, in the same gap, has (0/−1) at 1.58 eV. That study's energy at a charge of 0 isn't plain r²SCAN's, whose self-interaction tends to spread a carrier. The trapped hole's energy is taken from its orbital, as calculated in the same structure without that carrier.", "At a charge of −1, it has 6 O at 1.91 to 1.94 Å, where Zr had 6 O at 2.09 Å. At a charge of 0, with one unpaired electron and 65% of the atoms' spin on one O, it has 6 O at 1.86 to 2.15 Å, where Zr had 6 O at 2.09 Å.", "With self-interaction taken out, the study in r²SCAN traps a hole 1.58 eV from the valence-band top, at a charge of 0. Methods can differ by half an eV or more on such a carrier, even on one structure.", "At a charge of +1, r²SCAN's own state would be stable. It is left out, since this method can't put a further hole's energy on the same footing as the trapped first one's, so the defect may well turn positive.", "HSE06 often makes so wide a gap too narrow, by a few tenths of an eV or, in the widest, by over 2 eV, so levels may lie further from one edge or both than is given, and one just inside the true gap may be missed.", "Another form of this crystal is 1 meV per atom lower, so this one may be unstable to a distortion that this supercell can't hold."]}, "run_times": {"this_property": ["Our DFT code, r²SCAN single point (10 atoms, 81 k-points): 5 s on 4 vCPUs (Intel Xeon).", "Our DFT code, HSE06 single point with band energies (10 atoms, 50 k-points, bands at 1 k-point): 13 s on 16 vCPUs (Intel Xeon).", "Our DFT code, r²SCAN single point with band energies (10 atoms, 196 k-points, bands at 4 k-points): 8 s on 4 vCPUs (Intel Xeon).", "Our DFT code, r²SCAN DFPT Γ-point phonons, permittivity and Born charges with their ground state (10 atoms, 81 k-points, further k-points of its own for the field's response): 11 s on 16 vCPUs (AMD EPYC).", "pydefect, finite-size charge corrections, 17 runs: 2 to 4 s each on 4 vCPUs, summing to 45 s.", "Its runs, timed or not, include those on the perfect crystal, and the semilocal search for the defect's structures."]}}